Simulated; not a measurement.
{"material": "amorphous C₉₂H₈ at 3.156 g/cm³", "family": "covalent amorphous films", "design": {"base": "C", "second": "H", "second_percent": 8, "third": null, "third_percent": 0, "fourth": null, "fourth_percent": 0, "packing": 95}, "nominal_atomic_percent": {"C": 92.0, "H": 8.0}, "method": "One cell of this glass, which learned potentials quenched from the melt and DFT then relaxed. One cell's values scatter about the glass's. Springs hindered gas molecules from forming while it was hot, and where there is Si they also hinder any O from bonding to C or H. The density is an input. So fast a quench leaves far more dangling bonds than a real film has, and the composition may really crystallise or unmix. VASP then calculated the cells in r²SCAN+rVV10 at one k-point, without spin. A cell counts as relaxed if no force is over 0.15 eV/Å. A learned potential proposes how the ions follow a strain or a field, and directions in which it slides are pinned. That can leave one cell's modulus a fifth too high. The moduli are Voigt's averages, an upper bound. Neighbours are counted within 0.4 Å of the sum of their covalent radii but not across four-membered rings, and their means are over the atoms other than hydrogen. The mean bond length averages each kind of bond's median, and leaves out bonds to hydrogen. The formation energy is from the elements' crystals and molecules, whose runs had their own cutoff and k-meshes, with no correction. The electrons' responses are plain r²SCAN's. The spectrum is of independent electrons on a finer mesh, with the empty bands raised by HSE06's shift. The index is at 633 nm, from ε∞ in a finite field, with that spectrum's dispersion. A defect's absorption can pull a cell's index below √ε∞.", "check_against_measurements": {"summary": "Against measurements on deposited films, at their measured densities, this method's mean error, and its root-mean-square error in a change, were: Young's modulus 15% high and 31% (9 cases, and 4 with no value); index 31% high and 76% (10 cases, and 7 with no value); dielectric constant κ 4% low and 23% (13 cases, and 1 with no value). Over amorphous materials of all sorts, they were 1% high and 2% for 50 bond lengths, and 1% high and 13% for 53 coordination numbers. The index did no better than predicting no change. No formation energy or thermal conductivity was compared.", "properties": {"Young's modulus": {"bar": "missed, with an error in a change of 31%, against a bar of 22% and 143% for predicting no change", "least_change_taken_as_resolved": "37%"}, "dielectric constant κ": {"bar": "missed, with an error in a change of 23%, against a bar of 15% and 40% for predicting no change", "least_change_taken_as_resolved": "27%"}, "mean bond length": {"bar": "missed, with an error in a change of 2.7% among films, against a bar of 2% and 22% for predicting no change", "least_change_taken_as_resolved": "4%"}, "mean coordination number": {"bar": "missed, with an error in a change of 13% (15% among films), against a bar of 10% and 69% for predicting no change", "least_change_taken_as_resolved": "17%"}}, "failed": {"refractive index": "an error in a change of 76%, against a bar of 3.5% and 18% for predicting no change"}}, "atoms_in_the_cell": {"C": 96, "H": 8}, "density_g_per_cm3": 3.156, "youngs_modulus_gpa": 751.637, "mean_coordination": 3.812, "mean_bond_length_angstrom": 1.538, "formation_energy_ev_per_atom": 0.526, "pressure_gpa": 6.216, "bulk_modulus_gpa": 357.984, "shear_modulus_gpa": 326.781, "hse06_gap_between_levels_at_gamma_ev": 0.5, "failures": ["It gave no response to a field. Its gap in r²SCAN is under 0.25 eV, which is too narrow for a finite field."], "structure_from_the_learned_potential": {"cubic_cell_side_angstrom": 8.485, "positions_angstrom": {"C": [[2.414, 5.065, 7.808], [0.874, 1.963, 6.381], [4.084, 0.268, 3.103], [6.059, 0.127, 8.28], [5.422, 3.266, 4.465], [7.7, 1.705, 1.691], [0.816, 6.799, 7.581], [1.184, 8.127, 2.867], [3.433, 6.114, 5.642], [5.405, 0.13, 3.91], [3.759, 7.363, 7.818], [4.888, 5.441, 2.585], [2.967, 3.637, 7.507], [2.404, 6.679, 1.258], [3.074, 4.161, 1.452], [6.538, 3.638, 1.841], [6.544, 1.05, 3.688], [0.788, 2.964, 0.154], [0.737, 3.512, 1.617], [7.924, 3.293, 6.867], [0.233, 4.161, 7.763], [1.491, 5.763, 3.425], [8.282, 7.074, 2.469], [0.307, 0.626, 6.773], [2.366, 1.813, 2.374], [2.889, 0.017, 7.125], [4.814, 6.454, 3.722], [3.456, 7.404, 3.574], [2.952, 7.461, 4.999], [7.144, 4.945, 4.973], [0.048, 0.646, 8.254], [7.063, 2.555, 7.943], [1.419, 1.587, 4.916], [5.677, 5.981, 0.009], [5.41, 2.565, 2.032], [1.457, 7.56, 5.193], [7.775, 0.148, 4.325], [7.488, 8.123, 0.001], [3.547, 0.248, 5.694], [1.372, 0.316, 0.506], [7.786, 6.305, 4.904], [3.408, 6.024, 7.173], [6.656, 3.799, 0.369], [2.22, 6.975, 2.783], [4.983, 6.392, 1.314], [1.519, 0.72, 1.953], [6.264, 4.815, 2.673], [3.577, 1.367, 0.823], [1.891, 2.43, 7.677], [6.371, 4.409, 4.026], [5.706, 4.127, 6.724], [2.669, 4.717, 5.196], [7.02, 4.209, 6.209], [0.359, 5.738, 2.49], [2.932, 1.463, 4.904], [1.278, 5.036, 5.67], [0.528, 4.929, 1.355], [7.861, 4.799, 0.296], [6.231, 1.073, 5.968], [6.413, 2.091, 4.778], [4.032, 3.657, 0.199], [4.155, 0.175, 1.519], [8.12, 1.933, 0.261], [2.031, 3.258, 2.237], [4.797, 3.775, 5.752], [3.434, 3.749, 6.05], [7.372, 7.187, 1.255], [7.775, 6.964, 7.557], [1.375, 7.951, 6.641], [7.521, 0.191, 5.843], [2.239, 5.243, 0.84], [7.93, 3.014, 2.281], [5.62, 7.18, 6.083], [6.321, 1.326, 2.13], [1.123, 5.259, 7.16], [3.758, 7.272, 0.886], [3.797, 4.377, 2.755], [0.852, 6.2, 4.834], [7.191, 6.08, 0.139], [4.833, 6.177, 5.207], [0.84, 0.192, 4.28], [3.437, 1.621, 3.454], [4.438, 2.436, 0.86], [5.432, 4.437, 8.181], [6.002, 7.394, 1.84], [2.536, 1.113, 8.205], [5.133, 0.088, 5.46], [1.428, 7.341, 0.384], [2.499, 4.556, 3.611], [7.209, 7.175, 6.134], [5.627, 0.22, 1.291], [6.025, 1.47, 7.426], [5.261, 7.322, 7.584], [5.957, 7.352, 3.355], [7.413, 7.251, 3.772], [4.49, 2.923, 3.253]], "H": [[0.66, 4.204, 5.356], [5.026, 1.867, 7.486], [7.386, 2.533, 4.919], [8.389, 0.976, 2.096], [4.307, 5.478, 7.273], [8.039, 3.075, 3.353], [3.227, 2.437, 5.453], [1.174, 2.398, 4.242]]}}, "structure_relaxed_by_dft": {"cubic_cell_side_angstrom": 8.485, "positions_angstrom": {"C": [[2.391, 5.07, 7.825], [0.926, 1.923, 6.354], [4.076, 0.269, 3.09], [6.052, 0.136, 8.273], [5.405, 3.25, 4.462], [7.685, 1.695, 1.667], [0.811, 6.81, 7.581], [1.196, 8.102, 2.863], [3.46, 6.123, 5.673], [5.409, 0.137, 3.901], [3.76, 7.366, 7.826], [4.899, 5.437, 2.59], [2.958, 3.657, 7.525], [2.398, 6.682, 1.267], [3.071, 4.157, 1.462], [6.536, 3.63, 1.838], [6.545, 1.068, 3.674], [0.766, 2.962, 0.109], [0.735, 3.491, 1.586], [7.834, 3.369, 6.871], [0.215, 4.179, 7.744], [1.481, 5.747, 3.442], [8.306, 7.092, 2.473], [0.313, 0.625, 6.754], [2.287, 1.818, 2.46], [2.891, 0.008, 7.112], [4.823, 6.461, 3.726], [3.473, 7.385, 3.576], [2.967, 7.435, 5.001], [7.138, 4.968, 4.961], [0.043, 0.663, 8.234], [7.024, 2.579, 7.932], [1.448, 1.56, 4.913], [5.68, 6.008, 0.013], [5.404, 2.569, 2.026], [1.467, 7.551, 5.194], [7.788, 0.161, 4.318], [7.486, 8.136, 8.469], [3.565, 0.212, 5.692], [1.362, 0.349, 0.5], [7.799, 6.329, 4.9], [3.393, 6.037, 7.199], [6.644, 3.824, 0.371], [2.225, 6.962, 2.789], [4.985, 6.395, 1.324], [1.543, 0.729, 1.965], [6.272, 4.807, 2.679], [3.655, 1.339, 0.725], [1.883, 2.428, 7.659], [6.372, 4.385, 4.034], [5.624, 4.2, 6.688], [2.664, 4.69, 5.208], [6.972, 4.29, 6.214], [0.335, 5.715, 2.498], [2.963, 1.421, 4.918], [1.277, 5.045, 5.678], [0.574, 4.928, 1.329], [7.863, 4.816, 0.292], [6.241, 1.075, 5.964], [6.413, 2.095, 4.78], [4.013, 3.677, 0.214], [4.155, 0.175, 1.507], [8.094, 1.948, 0.23], [2.04, 3.199, 2.138], [4.75, 3.688, 5.779], [3.406, 3.759, 6.084], [7.388, 7.201, 1.244], [7.779, 6.976, 7.545], [1.385, 7.955, 6.64], [7.536, 0.199, 5.836], [2.188, 5.244, 0.857], [7.938, 2.999, 2.268], [5.638, 7.203, 6.096], [6.311, 1.336, 2.125], [1.116, 5.277, 7.163], [3.754, 7.272, 0.891], [3.78, 4.359, 2.773], [0.859, 6.203, 4.84], [7.199, 6.098, 0.136], [4.855, 6.203, 5.25], [0.858, 0.191, 4.278], [3.426, 1.611, 3.46], [4.43, 2.432, 0.843], [5.41, 4.473, 8.183], [6.017, 7.398, 1.841], [2.555, 1.106, 8.186], [5.149, 0.084, 5.463], [1.416, 7.357, 0.397], [2.523, 4.589, 3.672], [7.221, 7.189, 6.129], [5.63, 0.219, 1.291], [6.007, 1.476, 7.407], [5.268, 7.336, 7.595], [5.965, 7.36, 3.35], [7.431, 7.268, 3.769], [4.476, 2.912, 3.242]], "H": [[0.65, 4.209, 5.367], [5.002, 1.859, 7.422], [7.379, 2.552, 4.933], [8.321, 0.932, 2.067], [4.278, 5.484, 7.316], [8.06, 3.04, 3.344], [3.278, 2.296, 5.485], [1.229, 2.395, 4.249]]}}, "run_times": ["melt and quenches on learned NEPs in LAMMPS, and an anneal on PET-MAD-S 1.6, 6 runs (103 to 110 atoms): 7,453 to 9,628 s each on 4 vCPUs (AMD EPYC).", "r²SCAN+rVV10 relaxation in VASP, 5 runs (103 to 110 atoms): 181 to 549 s each on 16 vCPUs (AMD EPYC, Intel Xeon).", "r²SCAN response to a field in VASP, with no result, 3 runs: 28 to 81 s each on 16 vCPUs (AMD EPYC, Intel Xeon).", "r²SCAN+rVV10 elastic constants in VASP, 5 runs (103 to 110 atoms): 610 to 928 s each on 16 vCPUs (AMD EPYC).", "HSE06 levels in VASP, 4 runs (103 to 110 atoms): 70 to 401 s each on 16 vCPUs (AMD EPYC, Intel Xeon).", "r²SCAN optical spectrum in VASP, 4 runs (103 to 110 atoms): 264 to 358 s each on 16 vCPUs (AMD EPYC, Intel Xeon).", "r²SCAN response to a field in VASP (110 atoms): 3,285 s on 16 vCPUs (AMD EPYC).", "r²SCAN+rVV10 force constants in VASP (110 atoms): 1,316 s on 16 vCPUs (AMD EPYC)."]}